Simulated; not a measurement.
{"formula": "Si3N4", "space_group": "P6_3/m", "property": "point defect", "of": {"defect": "C on N's site", "site": ["N", "2c", "1/3", "2/3", 0.25]}, "method": {"name": "r²SCAN supercell at one k-point, searched from several starting structures in PBEsol, corrected for its size, and set against HSE06's band edges, with the energies of the states that are stable or nearly so from a larger supercell of 168 atoms", "program": "VASP 6.6.1, with our DFT code for the band edges and the permittivity, and pydefect 0.10.1 for the correction", "known_error": "Twenty-four acceptors' levels were 0.26 eV from measured ones on average, and mostly too deep; formation energies were 0.5 eV off for Schottky and Frenkel pairs, nearly all in halides, and a like calculation of neutral oxygen vacancies was 0.8 eV off; those tests had no larger supercell, with which 21 acceptors' error fell from 0.22 to 0.16 eV."}, "notes": ["Only the nearest neighbours are listed, so longer bonds may be left out. An element's sites are numbered in the order in which the structure lists them. HSE06 often makes so wide a gap too narrow, by a few tenths of an eV or, in the widest, by over 2 eV, so levels may lie further from one edge or both than is given, and one just inside the true gap may be missed. The edges' error also passes into the formation energies of charged states, and of those with a shallow or localised carrier.", "The remaining notes are on the crystal's structure and ground state.", "The gap in r²SCAN is typically 20 to 30% too narrow, by our tests."], "values": {"host_band_gap_eV": 5.77, "stable_charges": [1, 0, -1], "transition_levels": [{"charges": "+1/0", "above_valence_band_eV": 0.94, "below_conduction_band_eV": 4.83}, {"charges": "0/-1", "above_valence_band_eV": 2.64, "below_conduction_band_eV": 3.13}], "formation_energy_with_fermi_level_at_valence_band_top_eV": {"+1": 0.84, "0": 1.78, "-1": 4.42}, "formation_energy_with_fermi_level_in_mid_gap_eV": 1.53, "growth_for_these_energies": {"favours_the_defect": "most", "chemical_potentials_from_elements_at_0_K_eV": {"C": 0.0, "N": -1.79}, "in_equilibrium_with": ["elemental C", "solid SiC from the Materials Project"]}, "unpaired_electrons": {"+1": 0, "0": 1, "-1": 0}, "capture_of_a_carrier": {"charge_before": 0, "captures": "electron", "zero_phonon_line_eV": 3.13, "relaxation_energy_eV": 0.81, "mean_phonon_energy_meV": 92, "huang_rhys_factor": 8.9, "classical_barrier_to_nonradiative_capture_eV": 1.65, "emission_peak_if_radiative_eV": 2.32, "emission_width_at_300_K_eV": 0.66}}, "structure": {"cell": {"a": 7.606, "c": 2.906}, "sites": [["Si", "6h", 0.1755, 0.4061, 0.25], ["N", "2c", "1/3", "2/3", 0.25], ["N", "6h", 0.3303, 0.2991, 0.25]], "relaxed_in": "r²SCAN", "starting_structure": "a measured one from the Crystallography Open Database"}, "ground_state": {"method": "r²SCAN", "program": "our DFT code", "energy_above_hull_meV_per_atom": 0, "magnetic_order": "none"}, "notes_on_the_results": {"notes": ["Charges from +1 to −1 were calculated, in a supercell of 84 atoms whose images lie 9.6 Å apart. There, at one mean-value k-point, away from Γ, VASP relaxed 21 defect structures with PBEsol, and then, with r²SCAN, the best at each charge that the defect held. A relaxation stops, often at its first step in the second functional, once it is predicted to gain under 4 meV more in the first or 8 meV in the second, and that gain is counted. One that runs out of steps may have up to 50 meV left. The size correction (after Kumagai and Oba) uses a static permittivity of 7.7. Each of two sites of N had its own search through the charges. The numbers here are for the site N1, on which the defect costs least in r²SCAN, to within 0.05 eV, at a charge of 0.", "Aligned by the mean electrostatic potential, HSE06's valence-band top lies 0.68 eV below r²SCAN's, and its conduction-band bottom 0.11 eV above r²SCAN's, whose gap is 4.98 eV with the supercell's settings. Unless it is said below, a deep level stays put while those edges move, so its depth changes by that edge's shift.", "With r²SCAN, VASP also relaxed the states that are stable or nearly so in a larger supercell, of 168 atoms whose images lie 13.2 Å apart, and corrected them likewise. That changed their energies by +0.09 eV at +1, +0.01 eV at 0 and +0.01 eV at −1. The results include those changes, while the structures, the relaxation that follows a capture and any other state's energy are the first cell's. Counting from the valence-band top, the first cell alone gave (+1/0) at 1.02 eV; (0/−1) at 2.64 eV.", "At a charge of −1, it has 3 Si at 1.74 Å, where N had 3 Si at 1.73 Å. At a charge of 0, with one unpaired electron and 64% of the atoms' spin on one C, it has 3 Si at 1.80 Å, where N had 3 Si at 1.73 Å. At a charge of +1, it has 1 N at 1.67 Å and 3 Si at 1.91 Å, where N had 3 Si at 1.73 Å, and lies 0.6 Å off the site.", "At a charge of 0 the defect can capture an electron from the conduction-band bottom, which frees 3.13 eV. The atoms then move, by 1.0 amu^½ Å in mass-weighted distance, and give 0.81 eV to phonons, so the emission peaks at 2.32 eV. Of that relaxation, 0.24 eV is the correction for the cell's size, mostly for the ions' polarisation beyond it. The motion and its forces are only those within the cell. By the forces that set off that motion, the phonons' mean energy is 92 meV, and so the Huang–Rhys factor is 8.9. That makes the band 0.64 eV wide at half its height in the cold, and 0.66 eV at 300 K. The two states' parabolas cross 1.6 eV up, which is the classical barrier to capture without light. Any error in HSE06's gap passes into these energies. Stiff modes rule the phonons' mean energy, so the Huang–Rhys factor is a lower bound. The electron is taken from its band's edge, though by this method it first traps itself in this crystal, by perhaps 0.28 eV, which would lower the zero-phonon line by as much. In our tests in GaN, this method's emission peaks were 0.15 to 0.9 eV too low.", "The levels on the other site are only for information, and are from r²SCAN's energies in the first supercell, counted from HSE06's valence-band top. On N2 it costs 0.42 eV less in mid-gap, and has (+1/0) at 0.13 eV; (0/−1) at 2.14 eV.", "N₂ is taken as no richer than at 1000 K and 1 bar, and all else is at 0 K. With the Fermi level less than 1.35 eV below the conduction-band bottom its energy is below zero, so it would form until it had pushed the Fermi level back."]}, "run_times": {"this_property": ["Our DFT code, r²SCAN single point (14 atoms, 72 k-points): 5 s on 4 vCPUs (AMD EPYC).", "Our DFT code, HSE06 single point with band energies (14 atoms, 63 k-points, bands at 6 k-points): 34 s on 16 vCPUs (AMD EPYC).", "Our DFT code, r²SCAN single point with band energies (14 atoms, 160 k-points, bands at 4 k-points): 6 s on 4 vCPUs (AMD EPYC).", "Our DFT code, r²SCAN DFPT Γ-point phonons, permittivity and Born charges with their ground state (14 atoms, 72 k-points, 72-point k-mesh for the density and further k-points of its own for the field's response): 18 s on 16 vCPUs (AMD EPYC).", "pydefect, finite-size charge corrections, 24 runs: 2 s each on 4 vCPUs (Intel Xeon), summing to 48 s.", "Its runs, timed or not, include those on the perfect crystal, and any on an element, but not those behind its hull of competing phases."]}}